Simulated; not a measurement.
{"material": "amorphous SiO₂/largely crystalline HfO₂ with an oxide layer of 50% Ra and 50% Zr, at 10.9×10¹⁴ cations/cm²", "family": "thinner and thicker dipole layers between amorphous silica and largely crystalline hafnia", "design": {"dopant": "Ra", "codopant": "Zr", "share": 50, "cations": 12}, "added_cations_1e14_per_cm2": {"Ra": 5.44, "Zr": 5.44}, "method": "Learned potentials made this structure. NEP89 quenched the two films, and PET-MAD relaxed them, and then, with every mass set to 25 u, melted the middle of the stack at 5000 K, held it at 3200 K for 4.5 ps, cooled it to 1400 K in 9 ps and then to 100 K, and relaxed it. r²SCAN at 500 eV (PAW, Γ point, dipole correction) then relaxed it for up to 12 steps, towards 0.12 eV/Å. Atoms tagged 0 stayed where the potentials put them, and those tagged 2 moved as one body. The undoped stacks' and crystalline oxides' values were calculated beforehand in the DFT code, with the same PAW files. A threshold shift is the vacuum step of a blank, which is the same stack with a layer of HfO₂, less this stack's. The blank's layer has as many cations as this one. What HSE06 adds to the blank is taken from a blank with eight. No cell was tested for whether bonds still join the silica to the hafnia.", "check_against_measurements": "At this dose the method failed its check. With La, Al and Y, mean shifts from the blank were 0.37 V off, where predicting no shift gives 0.29, though the three came out in the measured order. From the stack with no layer, which wasn't the check's zero, they were 0.20 V off. The measured values were interpolated or scaled from other doses, and the other elements and quantities are unchecked at this one. No measured shift was compared for Ra. No measured shift was compared for Zr.", "limits": "There is no silicon channel, gate metal or fixed charge, and the layer was put at the interface by hand. The potentials have no explicit long-range electrostatics. PET-MAD's energies favour large dipoles more than r²SCAN's do, so it probably exaggerates differences between layers. The slab's free faces can set its gap. The melt's height is fixed by an assumed volume for each oxide, which the added thickness mostly repeats.", "note": "This is one small glass. Its step scatters from glass to glass by 0.6 to 1.2 V, depending on the layer, so only the mean of many is a prediction. A state's shares are as the DFT code divides it among the atoms, and another division would give other shares.", "zero_of_the_shifts": "The blank only adds HfO₂ to HfO₂, which should shift nothing, yet its vacuum step lies 0.41 ± 0.05 V from that of the stack with no layer, for an unknown cause. So the zero of these shifts is unsure by about that much, and those from the blank were mostly more negative than the measured ones.", "threshold_shift_of_all_cells_V": {"mean": -0.946, "standard_error": 0.072, "cells": 127, "mean_from_the_stack_with_no_layer": -0.534}, "r2SCAN": {"vacuum_step_hafnia_less_silica_eV": -1.004, "slab_gap_eV": 4.149, "highest_filled_state_shares": {"Si": 0.04, "O": 0.95, "Hf": 0.0, "Ra": 0.01, "Zr": 0.0}, "lowest_empty_state_shares": {"Si": 0.04, "O": 0.63, "Hf": 0.03, "Ra": 0.25, "Zr": 0.05}, "threshold_shift_V": -0.499, "largest_force_left_eV_per_angstrom": 0.091, "dopants": {"Ra": {"effective_coordination_number": 5.72, "oxygen_bond_angstrom": 2.824, "share_of_its_oxygens_on_Si": 0.3, "share_of_its_oxygens_on_Hf": 0.5}, "Zr": {"effective_coordination_number": 4.82, "oxygen_bond_angstrom": 2.056, "share_of_its_oxygens_on_Si": 0.23, "share_of_its_oxygens_on_Hf": 0.5}}, "Si_O_Si_bridges": 44, "oxygens_on_one_Si": 8, "O_O_bonds": 0}, "structure_from_the_learned_potentials": {"cell_angstrom": [10.5, 10.5, 31.0], "elements": "Si O O Si O O Si O O O O O O O O O O O Si Si O Si O O O O Si Si O O Si O O Si Si O Si O Si Si O O O O Si Si O O O O O O O Si Si O O O Si Si Si O O Si O O O Si O O O Si O O O O Hf O O O O Hf O O O O Hf O O O O O O Hf O Hf O O Hf O O O O Hf Hf Hf Hf Hf O Hf Hf Hf Hf O Hf Hf Hf O Hf O O O O Hf O Hf O O O O O O O O O O Hf O O Hf O Hf O O O O Ra Zr Zr Zr Ra O O Zr O O O O O Ra Ra Ra O Ra Zr O O O O O O O O Zr", "tags": "001001101000110110010000100110111011001001111000011011011100100101110101111211211112112222121222212212221121211121221122111221112212122211222112111111111111111111111111111111", "positions_angstrom": [[9.808, 4.388, 5.987], [6.827, 3.411, 7.781], [6.336, 10.198, 18.026], [0.954, 9.727, 6.434], [6.502, 7.398, 5.438], [4.777, 7.058, 9.953], [2.982, 4.457, 9.132], [2.878, 5.903, 8.343], [8.398, 7.6, 9.788], [0.759, 0.532, 5.448], [5.803, 4.938, 5.99], [9.678, 7.114, 7.442], [3.051, 3.412, 13.56], [3.246, 1.647, 11.634], [9.866, 4.404, 7.601], [2.737, 8.269, 8.887], [1.062, 2.957, 12.093], [4.779, 7.23, 7.275], [6.358, 0.833, 6.422], [9.483, 8.211, 10.795], [8.28, 4.0, 5.592], [10.03, 7.358, 5.879], [0.396, 3.266, 5.494], [7.738, 0.859, 7.321], [5.576, 2.541, 12.582], [0.888, 8.255, 5.753], [6.811, 3.658, 6.184], [0.708, 6.061, 11.457], [2.638, 9.619, 11.087], [4.859, 0.7, 7.138], [0.098, 4.167, 9.006], [1.968, 7.091, 11.219], [5.552, 1.731, 9.701], [3.263, 0.778, 7.573], [5.799, 3.211, 9.013], [3.025, 4.264, 10.817], [3.914, 7.117, 8.618], [10.159, 9.804, 7.456], [8.519, 0.37, 11.115], [6.037, 6.415, 6.633], [4.265, 3.652, 8.599], [0.974, 5.343, 12.852], [6.569, 3.69, 10.425], [1.615, 3.68, 8.751], [2.73, 3.176, 12.008], [0.844, 1.93, 6.299], [7.196, 6.24, 7.792], [6.655, 10.052, 5.441], [10.175, 5.834, 5.312], [1.008, 1.046, 10.35], [0.258, 5.454, 10.026], [2.39, 1.992, 6.862], [0.333, 8.713, 10.06], [2.552, 0.66, 10.556], [7.415, 8.677, 5.835], [9.916, 7.048, 11.837], [9.867, 3.095, 9.988], [3.248, 0.817, 9.157], [9.21, 0.554, 7.968], [8.287, 7.394, 8.21], [0.091, 2.15, 11.076], [6.299, 2.237, 5.577], [8.869, 8.301, 5.191], [1.919, 8.399, 10.236], [10.222, 1.77, 7.499], [5.665, 10.311, 14.052], [8.733, 9.353, 11.671], [6.19, 2.222, 11.144], [7.6, 8.695, 7.478], [8.918, 0.377, 9.553], [2.43, 9.941, 7.102], [2.315, 9.906, 14.537], [6.281, 0.436, 22.013], [8.113, 0.617, 20.063], [6.273, 6.027, 22.013], [6.278, 9.223, 25.798], [4.399, 7.028, 21.715], [2.766, 0.454, 22.123], [2.779, 9.225, 25.8], [9.737, 0.458, 22.141], [8.191, 5.826, 20.128], [1.0, 5.092, 17.376], [0.033, 5.249, 15.489], [4.524, 6.82, 23.795], [0.984, 5.731, 20.139], [4.432, 0.624, 20.096], [4.522, 2.822, 25.372], [9.776, 6.784, 25.756], [1.026, 9.544, 23.986], [2.776, 3.97, 25.809], [9.774, 2.965, 21.867], [6.273, 1.529, 25.742], [4.787, 8.567, 20.42], [2.776, 0.16, 24.266], [1.018, 1.574, 23.786], [6.278, 0.16, 24.269], [4.522, 1.569, 23.786], [9.527, 9.095, 18.546], [9.777, 0.164, 24.272], [9.778, 9.227, 25.804], [9.803, 5.675, 22.127], [4.527, 9.542, 23.98], [8.026, 1.573, 23.79], [4.528, 8.076, 25.376], [1.016, 1.814, 21.639], [7.994, 1.906, 21.678], [1.023, 2.822, 25.376], [2.728, 4.438, 20.38], [6.271, 3.971, 25.799], [1.028, 7.079, 21.637], [8.149, 6.995, 21.724], [9.827, 4.4, 20.393], [8.029, 8.076, 25.377], [9.82, 8.209, 21.873], [6.274, 5.41, 24.275], [2.775, 5.411, 24.282], [6.251, 10.017, 20.053], [2.768, 2.965, 21.873], [1.027, 8.078, 25.381], [9.774, 1.531, 25.747], [2.756, 5.695, 22.105], [6.264, 3.039, 21.845], [4.402, 5.85, 20.129], [9.776, 5.414, 24.283], [8.029, 6.822, 23.794], [2.816, 9.692, 20.499], [2.863, 9.571, 18.416], [7.615, 8.567, 20.575], [8.027, 4.296, 23.989], [8.03, 9.545, 23.984], [6.332, 4.894, 18.26], [2.776, 6.783, 25.753], [0.972, 0.394, 20.149], [2.772, 1.529, 25.737], [1.025, 4.297, 23.994], [6.279, 6.78, 25.747], [9.687, 9.68, 20.486], [0.974, 10.376, 13.704], [4.521, 4.293, 23.984], [8.024, 2.824, 25.376], [9.773, 3.973, 25.809], [4.538, 1.93, 21.671], [2.737, 8.22, 21.929], [1.022, 6.825, 23.799], [1.038, 3.179, 20.051], [6.166, 8.079, 16.126], [3.484, 1.959, 17.695], [4.848, 1.586, 14.208], [6.219, 4.551, 20.151], [0.941, 9.21, 17.91], [0.375, 7.465, 14.392], [10.122, 2.404, 14.768], [9.836, 4.484, 18.242], [6.524, 9.958, 15.962], [1.091, 7.145, 17.281], [9.469, 1.392, 11.932], [5.745, 1.669, 15.938], [1.096, 8.448, 20.027], [0.213, 0.691, 17.202], [8.349, 2.205, 17.7], [5.022, 8.237, 12.248], [4.073, 7.089, 17.649], [4.489, 3.289, 20.01], [8.182, 6.83, 17.698], [0.986, 3.801, 14.423], [7.047, 0.847, 11.454], [8.021, 3.286, 20.04], [8.484, 10.184, 15.524], [3.044, 8.594, 14.002], [1.904, 3.657, 16.142], [3.139, 0.746, 14.946], [2.73, 4.733, 18.328], [1.432, 9.447, 15.882], [10.297, 0.526, 15.293]]}, "structure_after_r2SCAN": {"cell_angstrom": [10.5, 10.5, 31.0], "elements": "Si O O Si O O Si O O O O O O O O O O O Si Si O Si O O O O Si Si O O Si O O Si Si O Si O Si Si O O O O Si Si O O O O O O O Si Si O O O Si Si Si O O Si O O O Si O O O Si O O O O Hf O O O O Hf O O O O Hf O O O O O O Hf O Hf O O Hf O O O O Hf Hf Hf Hf Hf O Hf Hf Hf Hf O Hf Hf Hf O Hf O O O O Hf O Hf O O O O O O O O O O Hf O O Hf O Hf O O O O Ra Zr Zr Zr Ra O O Zr O O O O O Ra Ra Ra O Ra Zr O O O O O O O O Zr", "tags": "001001101000110110010000100110111011001001111000011011011100100101110101111211211112112222121222212212221121211121221122111221112212122211222112111111111111111111111111111111", "positions_angstrom": [[9.808, 4.388, 5.987], [6.827, 3.411, 7.781], [6.326, 10.501, 17.96], [0.954, 9.727, 6.434], [6.502, 7.398, 5.438], [4.762, 7.051, 9.953], [2.988, 4.474, 9.138], [2.878, 5.903, 8.343], [8.436, 7.653, 9.766], [0.759, 0.532, 5.448], [5.803, 4.938, 5.99], [9.678, 7.114, 7.442], [3.06, 3.535, 13.535], [3.236, 1.728, 11.63], [9.866, 4.404, 7.601], [2.758, 8.288, 8.849], [1.066, 3.091, 12.043], [4.779, 7.23, 7.275], [6.358, 0.833, 6.422], [9.516, 8.309, 10.751], [8.28, 4.0, 5.592], [10.03, 7.358, 5.879], [0.396, 3.266, 5.494], [7.738, 0.859, 7.321], [5.548, 2.687, 12.541], [0.888, 8.255, 5.753], [6.811, 3.658, 6.184], [0.73, 6.166, 11.452], [2.674, 9.681, 11.048], [4.859, 0.7, 7.138], [0.103, 4.215, 9.022], [1.998, 7.159, 11.163], [5.572, 1.77, 9.718], [3.263, 0.778, 7.573], [5.8, 3.242, 9.015], [3.07, 4.338, 10.809], [3.914, 7.117, 8.618], [10.159, 9.804, 7.456], [8.537, 0.451, 11.123], [6.037, 6.415, 6.633], [4.265, 3.652, 8.599], [0.988, 5.505, 12.863], [6.578, 3.764, 10.392], [1.614, 3.7, 8.768], [2.726, 3.263, 11.999], [0.844, 1.93, 6.299], [7.196, 6.24, 7.792], [6.655, 10.052, 5.441], [10.175, 5.834, 5.312], [1.021, 1.128, 10.337], [0.273, 5.502, 10.034], [2.39, 1.992, 6.862], [0.366, 8.809, 10.016], [2.558, 0.726, 10.557], [7.415, 8.677, 5.835], [9.937, 7.154, 11.794], [9.846, 3.14, 9.974], [3.257, 0.863, 9.149], [9.21, 0.554, 7.968], [8.287, 7.394, 8.21], [0.106, 2.228, 11.072], [6.299, 2.237, 5.577], [8.869, 8.301, 5.191], [1.952, 8.466, 10.202], [10.222, 1.77, 7.499], [5.609, 10.468, 13.995], [8.757, 9.427, 11.648], [6.208, 2.311, 11.151], [7.6, 8.695, 7.478], [8.912, 0.414, 9.549], [2.43, 9.941, 7.102], [2.187, 10.035, 14.439], [6.24, 0.968, 21.96], [8.066, 1.107, 19.993], [6.237, 6.55, 21.982], [6.239, 9.796, 25.75], [4.362, 7.538, 21.667], [2.749, 0.977, 22.068], [2.74, 9.799, 25.752], [9.678, 0.986, 22.094], [8.169, 6.31, 20.101], [0.956, 5.468, 17.322], [-0.004, 5.508, 15.453], [4.485, 7.394, 23.748], [0.949, 6.207, 20.125], [4.402, 1.105, 20.023], [4.484, 3.396, 25.324], [9.737, 7.358, 25.709], [0.987, 10.118, 23.939], [2.737, 4.544, 25.761], [9.738, 3.48, 21.809], [6.235, 2.103, 25.695], [4.754, 9.053, 20.366], [2.738, 0.733, 24.218], [0.979, 2.148, 23.739], [6.239, 0.734, 24.222], [4.483, 2.143, 23.738], [9.501, 9.535, 18.527], [9.738, 0.738, 24.225], [9.739, 9.801, 25.756], [9.769, 6.199, 22.094], [4.488, 10.116, 23.933], [7.988, 2.147, 23.742], [4.489, 8.65, 25.328], [0.992, 2.335, 21.588], [7.948, 2.413, 21.608], [0.985, 3.396, 25.329], [2.714, 4.937, 20.314], [6.232, 4.544, 25.751], [0.994, 7.583, 21.589], [8.116, 7.504, 21.672], [9.785, 4.893, 20.336], [7.99, 8.65, 25.329], [9.784, 8.721, 21.814], [6.235, 5.984, 24.228], [2.736, 5.985, 24.234], [6.217, 10.489, 19.968], [2.746, 3.488, 21.824], [0.988, 8.652, 25.334], [9.735, 2.105, 25.699], [2.722, 6.221, 22.067], [6.228, 3.563, 21.818], [4.364, 6.33, 20.115], [9.737, 5.988, 24.235], [7.99, 7.396, 23.746], [2.783, 10.182, 20.438], [2.795, 10.0, 18.356], [7.561, 9.072, 20.566], [7.988, 4.87, 23.942], [7.991, 10.119, 23.936], [6.27, 5.499, 18.245], [2.738, 7.357, 25.705], [0.943, 0.884, 20.148], [2.733, 2.102, 25.69], [0.986, 4.871, 23.947], [6.24, 7.354, 25.699], [9.655, 10.187, 20.434], [0.897, 10.583, 13.576], [4.483, 4.867, 23.936], [7.985, 3.398, 25.328], [9.735, 4.547, 25.761], [4.513, 2.437, 21.597], [2.706, 8.738, 21.879], [0.983, 7.399, 23.751], [1.024, 3.657, 19.996], [6.254, 8.351, 15.999], [3.297, 2.247, 17.663], [4.751, 1.719, 14.16], [6.2, 5.049, 20.111], [0.901, 9.527, 17.842], [-0.039, 7.765, 14.371], [10.09, 2.69, 14.732], [9.8, 4.902, 18.218], [6.536, 10.242, 15.879], [0.88, 7.493, 17.252], [9.494, 1.467, 11.931], [5.677, 1.884, 15.851], [1.067, 8.933, 19.997], [0.286, 1.034, 17.109], [8.323, 2.598, 17.634], [4.863, 8.143, 12.376], [4.23, 7.44, 17.668], [4.478, 3.767, 19.952], [8.223, 7.265, 17.665], [0.976, 4.062, 14.436], [7.087, 0.972, 11.482], [7.966, 3.763, 19.985], [8.509, 10.408, 15.445], [2.859, 8.694, 13.926], [1.904, 3.979, 16.136], [3.063, 0.834, 14.872], [2.698, 5.223, 18.28], [1.258, 9.652, 15.767], [10.293, 0.796, 15.223]]}, "run_times": ["melt and quench of 2 cells with the learned potential PET-MAD, 64 runs (174 atoms): 2,303 to 6,166 s each on 4 vCPUs (AMD EPYC, Intel Xeon).", "r²SCAN relaxation, 127 runs (174 atoms): 258 to 2,136 s each on 16 vCPUs (AMD EPYC, Intel Xeon).", "HSE06 single point, 4 runs (174 atoms): 678 to 1,135 s each on 16 vCPUs (AMD EPYC)."]}